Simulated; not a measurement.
{"formula": "Be3Mn4Si3O12S", "space_group": "P-43n", "property": "the elastic constants, and the bulk, shear and Young's moduli", "method": {"name": "small strains, starting from the crystal as relaxed in BLYP", "program": "our DFT code", "run_in": "BLYP", "as_run": ["Our DFT code strained the relaxed crystal, in BLYP."], "in_general": "The cell is strained slightly along each independent direction, its atoms are relaxed, and the elastic constants are read from the stresses, in the ground state's own method and magnetic order. The moduli are Hill's means for a dense polycrystal at 0 K. They say how a perfect crystal gives at first, and nothing of when it yields or breaks. Our DFT code, VASP or ABINIT gives the forces and stresses, and our own scripts fit the constants to them. Outside our DFT code they also relax the atoms, and they correct VASP's stress for its cutoff."}, "notes": ["Our DFT code strained the relaxed crystal, in BLYP."], "structure": {"cell": {"a": 8.371}, "sites": [["Be", "6c", 0.25, 0.5, 0], ["Mn", "8e", 0.1685, 0.1685, 0.1685], ["Si", "6d", 0.25, 0, 0.5], ["O", "24i", 0.0852, 0.3602, 0.6403], ["S", "2a", 0, 0, 0]], "relaxed_in": "BLYP", "starting_structure": "a calculated one from the Materials Project"}, "values": {"bulk_modulus_in_GPa": 106, "shear_modulus_in_GPa": 47, "Young's_modulus_in_GPa": 123}, "notes_on_the_results": {"notes": ["Elastic constants in GPa (atoms relaxed under strains of about 1%, averaged over magnetic domains): C₁₁ = 157, C₁₂ = 81.2, C₄₄ = 54.1.", "A polycrystal, by Hill's mean: bulk modulus 106 GPa, shear modulus 46.9 GPa, Young's modulus 123 GPa, Poisson's ratio 0.31."]}, "run_times": {"this_calculation": ["Our DFT code, BLYP relaxation in a fixed cell for the elastic constants, 5 runs (46 atoms, 36 k-points, spin-polarised): from 58 s (2 steps) to 3.0 min (5 steps) on 16 vCPUs, summing to 9.4 min."]}}